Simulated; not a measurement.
{"series": "Clean interfaces of W(001), by the oxide", "what_changes": "the oxide", "about": "These values are gathered from the members' own records, and the series may have further members that aren't given here. A pair of members is compared in the methods that have both. The methods disagree on it if two put it in opposite orders, each by more than any stated margin, and it's otherwise too close to tell if one is within that margin. Signs are counted likewise. A percentage is null where the mean size is within the margin. Agreement between methods doesn't show that they're right.", "quantities": [{"quantity": "the barrier for electrons, in eV", "methods_and_checks": ["Plane-wave PAW DFT, with waves that fade out about a cutoff of 510 eV and end at 561, a shifted 2×2×1 k-mesh and 0.2 eV of Gaussian smearing, extrapolated to none. The meta-GGA r²SCAN relaxed all the atoms. The screened hybrid HSE06, the meta-GGA LAK and the GGA PBEsol are single points on its structures. Each functional's last run had a search for lower electronic states, and a free spin unless a note says otherwise. A hybrid gives the oxide the widest gap of these, and is the least suited to the metal. The oxide's band edges are its bulk's in the same functional, lined up by the potential at its inner atoms. Against 10 measured barriers for electrons, in stacks with stoichiometric interfaces, HSE06 was 1.34 eV off on average (42% of their size), mostly too low. That failed our check, as it did no better between like cases than predicting no change. Against 8 measured barriers for electrons, in stacks with oxidised interfaces, HSE06 was 0.80 eV off on average (25% of their size), mostly too low. That failed our check, as it did no better between like cases than predicting no change. A defect's shift of the barrier had the measured sign in 9 of 9 cases in HSE06, as a median over sites, though 7 of those medians were under 0.1 eV. No formation energy or size of a shift was checked."], "members": [{"member": "orthorhombic Hf₀.₅Zr₀.₅O₂ between W(001) electrodes with 6.0 more O per nm², interface 1", "HSE06": 1.6, "LAK": 1.27, "r²SCAN": 1.24, "PBEsol": 1.06}, {"member": "orthorhombic Hf₀.₅Zr₀.₅O₂ between W(001) electrodes with 6.0 more O per nm², interface 2", "HSE06": 2.1, "LAK": 1.74, "r²SCAN": 1.69, "PBEsol": 1.4}, {"member": "orthorhombic Hf₀.₅Zr₀.₅O₂ between W(001) electrodes, interface 1", "note": "In PBEsol the oxide's inner atoms hold a little charge at the Fermi level, in the tails of the electrode's states or in states of their own. At interface 2 the electrode has drawn O outwards, so that the oxide's outer layers there are rebuilt and have O vacancies of their own.", "HSE06": 1.09, "LAK": 0.78, "r²SCAN": 0.76, "PBEsol": 0.59}, {"member": "orthorhombic Hf₀.₅Zr₀.₅O₂ between W(001) electrodes, interface 2", "note": "In PBEsol the oxide's inner atoms hold a little charge at the Fermi level, in the tails of the electrode's states or in states of their own. At interface 2 the electrode has drawn O outwards, so that the oxide's outer layers there are rebuilt and have O vacancies of their own.", "HSE06": 1.59, "LAK": 1.29, "r²SCAN": 1.24, "PBEsol": 1.04}], "agreement": {"margin": 0.05, "all methods": {"on_each_member's_sign": {"agree": 4, "disagree": 0}, "on_each_pair's_order": {"agree": 5, "disagree": 0, "too_close_to_tell": 1}}, "LAK against HSE06": {"on_each_member's_sign": {"agree": 4, "disagree": 0}, "on_each_pair's_order": {"agree": 5, "disagree": 0, "too_close_to_tell": 1}, "mean_difference": -0.325, "mean_absolute_difference_as_percent_of_the_mean_size": 20.4, "mean_absolute_difference_in_changes_between_members_as_percent_of_their_mean_size": 6.6}, "r²SCAN against HSE06": {"on_each_member's_sign": {"agree": 4, "disagree": 0}, "on_each_pair's_order": {"agree": 5, "disagree": 0, "too_close_to_tell": 1}, "mean_difference": -0.363, "mean_absolute_difference_as_percent_of_the_mean_size": 22.7, "mean_absolute_difference_in_changes_between_members_as_percent_of_their_mean_size": 8.2}, "PBEsol against HSE06": {"on_each_member's_sign": {"agree": 4, "disagree": 0}, "on_each_pair's_order": {"agree": 5, "disagree": 0, "too_close_to_tell": 1}, "mean_difference": -0.573, "mean_absolute_difference_as_percent_of_the_mean_size": 35.9, "mean_absolute_difference_in_changes_between_members_as_percent_of_their_mean_size": 20.1}}}, {"quantity": "the barrier for holes, in eV", "methods_and_checks": ["Plane-wave PAW DFT, with waves that fade out about a cutoff of 510 eV and end at 561, a shifted 2×2×1 k-mesh and 0.2 eV of Gaussian smearing, extrapolated to none. The meta-GGA r²SCAN relaxed all the atoms. The screened hybrid HSE06, the meta-GGA LAK and the GGA PBEsol are single points on its structures. Each functional's last run had a search for lower electronic states, and a free spin unless a note says otherwise. A hybrid gives the oxide the widest gap of these, and is the least suited to the metal. The oxide's band edges are its bulk's in the same functional, lined up by the potential at its inner atoms. Against 10 measured barriers for electrons, in stacks with stoichiometric interfaces, HSE06 was 1.34 eV off on average (42% of their size), mostly too low. That failed our check, as it did no better between like cases than predicting no change. Against 8 measured barriers for electrons, in stacks with oxidised interfaces, HSE06 was 0.80 eV off on average (25% of their size), mostly too low. That failed our check, as it did no better between like cases than predicting no change. A defect's shift of the barrier had the measured sign in 9 of 9 cases in HSE06, as a median over sites, though 7 of those medians were under 0.1 eV. No formation energy or size of a shift was checked."], "members": [{"member": "orthorhombic Hf₀.₅Zr₀.₅O₂ between W(001) electrodes with 6.0 more O per nm², interface 1", "HSE06": 3.97, "LAK": 3.31, "r²SCAN": 3.21, "PBEsol": 2.81}, {"member": "orthorhombic Hf₀.₅Zr₀.₅O₂ between W(001) electrodes with 6.0 more O per nm², interface 2", "HSE06": 3.46, "LAK": 2.84, "r²SCAN": 2.76, "PBEsol": 2.47}, {"member": "orthorhombic Hf₀.₅Zr₀.₅O₂ between W(001) electrodes, interface 1", "note": "In PBEsol the oxide's inner atoms hold a little charge at the Fermi level, in the tails of the electrode's states or in states of their own. At interface 2 the electrode has drawn O outwards, so that the oxide's outer layers there are rebuilt and have O vacancies of their own.", "HSE06": 4.48, "LAK": 3.8, "r²SCAN": 3.69, "PBEsol": 3.28}, {"member": "orthorhombic Hf₀.₅Zr₀.₅O₂ between W(001) electrodes, interface 2", "note": "In PBEsol the oxide's inner atoms hold a little charge at the Fermi level, in the tails of the electrode's states or in states of their own. At interface 2 the electrode has drawn O outwards, so that the oxide's outer layers there are rebuilt and have O vacancies of their own.", "HSE06": 3.98, "LAK": 3.28, "r²SCAN": 3.21, "PBEsol": 2.83}], "agreement": {"margin": 0.05, "all methods": {"on_each_member's_sign": {"agree": 4, "disagree": 0}, "on_each_pair's_order": {"agree": 5, "disagree": 0, "too_close_to_tell": 1}}, "LAK against HSE06": {"on_each_member's_sign": {"agree": 4, "disagree": 0}, "on_each_pair's_order": {"agree": 5, "disagree": 0, "too_close_to_tell": 1}, "mean_difference": -0.665, "mean_absolute_difference_as_percent_of_the_mean_size": 16.7, "mean_absolute_difference_in_changes_between_members_as_percent_of_their_mean_size": 8.5}, "r²SCAN against HSE06": {"on_each_member's_sign": {"agree": 4, "disagree": 0}, "on_each_pair's_order": {"agree": 5, "disagree": 0, "too_close_to_tell": 1}, "mean_difference": -0.755, "mean_absolute_difference_as_percent_of_the_mean_size": 19.0, "mean_absolute_difference_in_changes_between_members_as_percent_of_their_mean_size": 9.1}, "PBEsol against HSE06": {"on_each_member's_sign": {"agree": 4, "disagree": 0}, "on_each_pair's_order": {"agree": 5, "disagree": 0, "too_close_to_tell": 1}, "mean_difference": -1.12, "mean_absolute_difference_as_percent_of_the_mean_size": 28.3, "mean_absolute_difference_in_changes_between_members_as_percent_of_their_mean_size": 20.8}}}]}